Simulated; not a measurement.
{"formula": "Co4Ni3", "space_group": "P6_3/m", "property": "Bader charges", "method": {"name": "r²SCAN, with Bader's analysis of the density", "program": "our DFT code", "known_error": "In our tests on over 100 crystals, our DFT code's and VASP's mean charges of an element differed by 0.01 e in the median, and by about 0.3 e at most, in perchlorates, where our DFT code's match a calculation with all the electrons."}, "notes": ["Sites are numbered by element in the order of the structure's list, and are given only where an element's atoms differ by 0.05 e or more.", "A Bader charge is not an oxidation state: in a salt it's usually smaller, and in an alloy it also counts how the atoms share the space.", "Our own script averages the atoms' charges, and gives any maximum of the density on a bond between two like atoms of a non-metal or metalloid to those atoms.", "Electrons between the atoms, as in an electride, count as an atom's unless the density has a maximum there.", "The remaining notes are on the crystal's structure and ground state.", "r²SCAN puts the magnetic metals Cr, Fe and Co too low in energy beside many of their compounds, so one that has been made can seem unstable, most of all where that element is among its competing phases.", "r²SCAN can give a metal moments that are too large, or that the real one lacks, and can choose the wrong order."], "values": {"mean_charges_e": {"Co": 0.08, "Ni": -0.11}, "charges_of_unlike_sites_e": {"Co1": 0.04, "Co2": 0.09}, "mean_basin_volumes_Å3": {"Co": 10.5, "Ni": 10.7}}, "structure": {"cell": {"a": 6.553, "c": 3.988}, "sites": [["Co", "2c", "1/3", "2/3", 0.25], ["Co", "6h", 0.4772, 0.0951, 0.25], ["Ni", "6h", 0.0484, 0.8116, 0.25]], "relaxed_in": "r²SCAN", "starting_structure": "a calculated one from the Alexandria database"}, "ground_state": {"method": "r²SCAN", "program": "our DFT code", "energy_above_hull_meV_per_atom": 30, "magnetic_order": "ferromagnetic"}, "run_times": {"this_property": ["Our DFT code, r²SCAN single point with Bader charges (14 atoms, 832 k-points, spin-polarised): 57 s on 16 vCPUs (AMD EPYC)."]}}